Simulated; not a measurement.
{"formula": "EuO", "space_group": "Fm-3m", "property": "the elastic constants, and the bulk, shear and Young's moduli", "method": {"name": "small strains, starting from the crystal as relaxed in r²SCAN", "program": "our DFT code", "run_in": "r²SCAN", "as_run": ["Our DFT code strained the relaxed crystal, in r²SCAN."], "in_general": "The cell is strained slightly along each independent direction, its atoms are relaxed, and the elastic constants are read from the stresses, in the ground state's own method and magnetic order. The moduli are Hill's means for a dense polycrystal at 0 K. They say how a perfect crystal gives at first, and nothing of when it yields or breaks. Our DFT code, VASP or ABINIT gives the forces and stresses, and our own scripts fit the constants to them. Outside our DFT code they also relax the atoms, and they correct VASP's stress for its cutoff.", "caveats": ["The ground state's runs didn't search the filling of the open d or f shell, so a state of lower energy, perhaps with a gap, may have been missed."]}, "notes": ["Our DFT code strained the relaxed crystal, in r²SCAN."], "structure": {"cell": {"a": 5.047}, "sites": [["Eu", "4a", 0, 0, 0], ["O", "4b", 0.5, 0.5, 0.5]], "relaxed_in": "r²SCAN", "starting_structure": "a measured one from the Crystallography Open Database"}, "values": {"bulk_modulus_in_GPa": 105, "shear_modulus_in_GPa": 66, "Young's_modulus_in_GPa": 163}, "notes_on_the_results": {"notes": ["Elastic constants in GPa (atoms relaxed under strains of about 2%): C₁₁ = 217, C₁₂ = 48.9, C₄₄ = 55.5.", "A polycrystal, by Hill's mean: bulk modulus 105 GPa, shear modulus 65.6 GPa, Young's modulus 163 GPa, Poisson's ratio 0.24."]}, "run_times": {"this_calculation": ["Our DFT code, r²SCAN relaxation in a fixed cell for the elastic constants, 3 runs (2 atoms, 23×23×23 k-mesh, spin-polarised, 1 step): 26 to 37 s each on 16 vCPUs (Intel Xeon), summing to 97 s."]}}